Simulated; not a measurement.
{"formula": "AlSe", "space_group": "P6_3/mmc", "property": "quasiparticle band gap", "method": {"name": "G₀W₀ from r²SCAN, without phonons or spin–orbit coupling, but for the values that name the coupling", "program": "dft", "known_error": "In our tests on 44 semiconductors without heavy atoms, none an oxide, G₀W₀ from r²SCAN missed the measured band gap by 0.15 eV on average, and was more often too wide."}, "notes": ["For the gap with spin–orbit coupling, each band edge is moved as the coupling moves it in r²SCAN.", "Excitons absorb light below this gap: by some tens of meV in a covalent semiconductor, by up to several tenths of an eV in an oxide, and by 1 to 4 eV where molecular ions or separate groups, such as NO₂⁻ or VO₄³⁻, hold them.", "The DFT code gives the quasiparticle levels, and our own scripts extrapolate them in plane waves and k-points and interpolate them onto a denser mesh of k-points."], "structure": {"cell": {"a": 3.746, "c": 16.481}, "sites": [["Al", "4f", "1/3", "2/3", 0.1718], ["Se", "4f", "1/3", "2/3", 0.6023]], "relaxed_in": "r²SCAN+rVV10", "starting_structure": "a calculated one from the Alexandria database"}, "values": {"band_gap_eV": 2.41, "gap_type": "indirect", "valence_top_at": "Γ", "conduction_bottom_at": "M", "least_direct_gap_eV": 3.52, "least_direct_gap_at": "Γ", "numerical_error_eV": 0.06, "quasiparticle_weight_at_valence_top": 0.78, "quasiparticle_weight_at_conduction_bottom": 0.8, "gap_between_the_same_states_in_r²SCAN_eV": 1.47, "gap_between_the_same_states_with_bare_exchange_eV": 6.7, "band_gap_with_spin_orbit_eV": 2.39, "least_direct_gap_with_spin_orbit_eV": 3.51}, "ground_state": {"method": "r²SCAN+rVV10", "program": "dft", "energy_above_hull_meV_per_atom": 11, "band_gap_eV": 1.43, "magnetic_order": "none"}, "notes_on_the_results": {"notes": ["G₀W₀ starts from r²SCAN without rVV10, whose gap on this structure is 1.47 eV.", "On 72 k-points, with the screening and the empty bands cut off at 100 eV, G₀W₀'s gap is an unconverged 2.18 eV. Extrapolating the mesh, from 50 and 72 points, changes that by +0.03 eV. Extrapolating the basis, by runs with harder PAW files and cutoffs of up to 260 eV on a coarser mesh, and by a remainder that is fitted to higher cutoffs in small cells, changes it by +0.19 eV. The numerical error is about ±0.06 eV, mostly from the basis.", "Spin–orbit coupling changes r²SCAN's gap by under 0.02 eV."]}, "run_times": {"this_property": ["G₀W₀@r²SCAN quasiparticle energies with their ground state, 4 runs (8 atoms): from 15 s (12 k-points, 493 bands, 100 eV screening cutoff) to 66 s (12 k-points, 1,018 bands, 165 eV screening cutoff) on 4 vCPUs (Intel Xeon), summing to 2.5 min.", "G₀W₀@r²SCAN quasiparticle energies with their ground state, 2 runs (8 atoms): 17 s (72 k-points, 493 bands, 100 eV screening cutoff) and 71 s (12 k-points, 1,961 bands, 260 eV screening cutoff) on 16 vCPUs (Intel Xeon).", "r²SCAN+rVV10 single point with band energies (8 atoms, 72 k-points, bands at 18 k-points): 11 s on 4 vCPUs (Intel Xeon).", "r²SCAN single point, 2 runs (8 atoms): 6 s (72 k-points) and 8 s (300 k-points) on 4 vCPUs (AMD EPYC).", "r²SCAN single point with band energies, 3 runs (8 atoms, 72 k-points): from 6 s (bands at 10 k-points) to 10 s (bands at 56 k-points) on 4 vCPUs (AMD EPYC), summing to 23 s.", "r²SCAN+SOC single point with band energies (8 atoms, 72 k-points, with a search for the band edges over many further k-points): 8 s on 16 vCPUs (Intel Xeon).", "r²SCAN single point with band energies (8 atoms, 72 k-points, bands at 1 k-point): 8 s on 4 vCPUs (Intel Xeon).", "Together these used 39 vCPU-minutes."]}}